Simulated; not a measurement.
{"series": "Fluorite oxides with 2 Al on cation sites and 1 anion vacancy, in a cell of 32 formula units, as a (111) film at -1% strain", "what_changes": "the host", "about": "These values are gathered from the members' own records, and the series may have further members that aren't given here. A pair of members is compared in the methods that have both. The methods disagree on it if two put it in opposite orders, each by more than any stated margin, and it's otherwise too close to tell if one is within that margin. Signs are counted likewise. A percentage is null where the mean size is within the margin. Agreement between methods doesn't show that they're right.", "quantities": [{"quantity": "the monoclinic (P2₁/c) phase's energy over that of the polar phase in the film's named orientation, in meV per formula unit"}, {"quantity": "the tetragonal (P4₂/nmc) phase's energy over that of the polar phase in the film's named orientation, in meV per formula unit"}, {"quantity": "the best-oriented polar phase's energy over that of the polar phase in the film's named orientation, in meV per formula unit"}, {"quantity": "the polar phase's gap, in eV", "methods_and_checks": ["DFT, from structures that the learned potential PET-MAD proposed. Each semilocal functional has its own relaxations, and any other method is a single point on those of r²SCAN+rVV10. A film is a bulk cell, strained from its own composition's stress-free polar phase. The gap counts a defect's level. The nearest checks against measurements follow. The HSE06 gap, against a film of Hf0.5Zr0.5O2: 6% too high on 1 value (mark 10%). This met our marks."], "members": [{"member": "Hf0.5Zr0.5O2", "r²SCAN+rVV10": 4.11, "r²SCAN": 4.12, "PBEsol": 3.66, "LDA": 3.67, "HSE06": 5.24}, {"member": "HfO2", "r²SCAN+rVV10": 4.36, "r²SCAN": 4.38, "PBEsol": 3.87, "LDA": 3.87, "HSE06": 5.5}, {"member": "ZrO2", "note": "Its own record lists a doubt. The cell that is listed as the polar phase is strongly distorted, and lies 25% of the way to the tetragonal phase.", "r²SCAN+rVV10": 4.08, "r²SCAN": 4.09, "PBEsol": 3.63, "LDA": 3.64, "HSE06": 5.2}], "agreement": {"margin": 0.03, "all methods": {"on_each_member's_sign": {"agree": 3, "disagree": 0}, "on_each_pair's_order": {"agree": 2, "disagree": 0, "too_close_to_tell": 1}}, "r²SCAN against r²SCAN+rVV10": {"on_each_member's_sign": {"agree": 3, "disagree": 0}, "on_each_pair's_order": {"agree": 2, "disagree": 0, "too_close_to_tell": 1}, "mean_difference": 0.0133, "mean_absolute_difference_as_percent_of_the_mean_size": 0.3, "mean_absolute_difference_in_changes_between_members_as_percent_of_their_mean_size": 3.6}, "PBEsol against r²SCAN+rVV10": {"on_each_member's_sign": {"agree": 3, "disagree": 0}, "on_each_pair's_order": {"agree": 2, "disagree": 0, "too_close_to_tell": 1}, "mean_difference": -0.463, "mean_absolute_difference_as_percent_of_the_mean_size": 11.1, "mean_absolute_difference_in_changes_between_members_as_percent_of_their_mean_size": 14.3}, "LDA against r²SCAN+rVV10": {"on_each_member's_sign": {"agree": 3, "disagree": 0}, "on_each_pair's_order": {"agree": 2, "disagree": 0, "too_close_to_tell": 1}, "mean_difference": -0.457, "mean_absolute_difference_as_percent_of_the_mean_size": 10.9, "mean_absolute_difference_in_changes_between_members_as_percent_of_their_mean_size": 17.9}, "HSE06 against r²SCAN+rVV10": {"on_each_member's_sign": {"agree": 3, "disagree": 0}, "on_each_pair's_order": {"agree": 2, "disagree": 0, "too_close_to_tell": 1}, "mean_difference": 1.13, "mean_absolute_difference_as_percent_of_the_mean_size": 27.0, "mean_absolute_difference_in_changes_between_members_as_percent_of_their_mean_size": 7.1}}}, {"quantity": "the barrier to uniform reversal by the tetragonal structure, in meV per formula unit"}, {"quantity": "the barrier to uniform reversal across the cation planes, in meV per formula unit"}, {"quantity": "the barrier on the lowest free path found, in meV per formula unit"}, {"quantity": "the polarisation that reverses by the tetragonal structure, in μC/cm²", "methods_and_checks": ["DFT, from structures that the learned potential PET-MAD proposed. Each semilocal functional has its own relaxations, and any other method is a single point on those of r²SCAN+rVV10. A film is a bulk cell, strained from its own composition's stress-free polar phase. The nearest checks against measurements follow, for r²SCAN+rVV10. The polarisation by the tetragonal route, against spontaneous ones inferred from Y-doped HfO2 films: 12% off on 3 values (mark 20%). This met our marks. That polarisation, against √3 times the remanent one of (111) HfO2 films with Ce, Y or Zr: 2.1 times as large on 5 values (mark 20%); the changes are 46% off; 2 of 2 go the right way. This missed our marks. A remanent value counts only the part of a film that is polar and switches."], "members": [{"member": "Hf0.5Zr0.5O2", "note": "Its own record lists a doubt. In r²SCAN, the reversed state of the route by the tetragonal structure relaxed to a structure nearer to the tetragonal phase.", "r²SCAN+rVV10": 43.2, "PBEsol": 44.5, "LDA": 47.3}, {"member": "HfO2", "r²SCAN+rVV10": 45.1, "r²SCAN": 42.1, "PBEsol": 45.9, "LDA": 48.9}, {"member": "ZrO2", "note": "No value, as the reversed state relaxed to a structure nearer to the tetragonal phase."}], "agreement": {"margin": 0.3, "all methods": {"on_each_member's_sign": {"agree": 2, "disagree": 0}, "on_each_pair's_order": {"agree": 1, "disagree": 0}}, "PBEsol against r²SCAN+rVV10": {"on_each_member's_sign": {"agree": 2, "disagree": 0}, "on_each_pair's_order": {"agree": 1, "disagree": 0}, "mean_difference": 1.05, "mean_absolute_difference_as_percent_of_the_mean_size": 2.4, "mean_absolute_difference_in_changes_between_members_as_percent_of_their_mean_size": 26.3}, "LDA against r²SCAN+rVV10": {"on_each_member's_sign": {"agree": 2, "disagree": 0}, "on_each_pair's_order": {"agree": 1, "disagree": 0}, "mean_difference": 3.95, "mean_absolute_difference_as_percent_of_the_mean_size": 8.9, "mean_absolute_difference_in_changes_between_members_as_percent_of_their_mean_size": 15.8}}}, {"quantity": "the polarisation that reverses across the cation planes, in μC/cm²", "methods_and_checks": ["DFT, from structures that the learned potential PET-MAD proposed. Each semilocal functional has its own relaxations, and any other method is a single point on those of r²SCAN+rVV10. A film is a bulk cell, strained from its own composition's stress-free polar phase. The nearest checks against measurements follow, for r²SCAN+rVV10. The polarisation by the tetragonal route, against spontaneous ones inferred from Y-doped HfO2 films: 12% off on 3 values (mark 20%). This met our marks. That polarisation, against √3 times the remanent one of (111) HfO2 films with Ce, Y or Zr: 2.1 times as large on 5 values (mark 20%); the changes are 46% off; 2 of 2 go the right way. This missed our marks. A remanent value counts only the part of a film that is polar and switches."], "members": [{"member": "Hf0.5Zr0.5O2", "r²SCAN+rVV10": 72.2, "r²SCAN": 73.7, "PBEsol": 71.3, "LDA": 71.2}, {"member": "HfO2", "r²SCAN+rVV10": 71.6, "r²SCAN": 73.1, "PBEsol": 70.9, "LDA": 70.6}, {"member": "ZrO2", "note": "Its own record lists a doubt. The cell that is listed as the polar phase is strongly distorted, and lies 25% of the way to the tetragonal phase.", "r²SCAN": 75.5, "PBEsol": 72.9, "LDA": 73.2}]}]}